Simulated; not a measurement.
{"formula": "La5PSe4", "space_group": "I4/mmm", "property": "electric field gradients and quadrupole couplings", "method": {"name": "r²SCAN+rVV10", "program": "dft", "known_error": "In our tests on 74 crystals, 83 quadrupole couplings of various elements lay typically 10% from the measured ones, and within 25% four times in five, though small ones can be far off."}, "caution": "Some of these results are doubtful; see the notes after them.", "structure": {"cell": {"a": 4.293, "c": 30.365}, "sites": [["La", "2a", 0, 0, 0], ["La", "4e", 0, 0, 0.2014], ["La", "4e", 0, 0, 0.4033], ["P", "2b", 0, 0, 0.5], ["Se", "4e", 0, 0, 0.1006], ["Se", "4e", 0, 0, 0.3016]], "relaxed_in": "r²SCAN+rVV10", "starting_structure": "a calculated one from the Alexandria database"}, "values": {"sites": null}, "ground_state": {"method": "r²SCAN+rVV10", "program": "dft", "energy_above_hull_meV_per_atom": 15, "magnetic_order": "none"}, "notes_on_the_results": {"notes": ["The gradients are for atoms at rest. Vzz is the tensor's principal value of largest size, in 10²¹ V/m², and η its asymmetry. C_Q is the size of eQVzz/h, for ¹³⁹La, which has spin 7/2 and Q = +206 mb (Stone, IAEA, INDC(NDS)-0833, 2021). A site's number counts its element's sites in the structure's order. None is given as a value, since a gradient at La didn't settle.", "At La1, Vzz = +7.66 along c (towards a neighbouring Se) and η = 0, so ¹³⁹La has C_Q = 38.1 MHz and its highest NQR line at 8.17 MHz.", "The gradient at La2 didn't settle, since its Vzz of about +0.33 changes by 0.09 on a coarser mesh of k-points.", "At La3, Vzz = −3.75 along c (along its bonds to P and Se) and η = 0, so ¹³⁹La has C_Q = 18.7 MHz and its highest NQR line at 4.00 MHz.", "Vzz at other sites: P −0.84, Se1 −0.01, Se2 +0.36.", "At another element's site that isn't called unsure, a coarser mesh of k-points may change the gradient by up to a quarter, or by 0.04 × 10²¹ V/m² where it is small."]}, "run_times": {"this_property": ["r²SCAN+rVV10 single point with electric field gradients, 2 runs (10 atoms): 11 s (675 k-points) and 21 s (1,600 k-points) on 16 vCPUs (AMD EPYC)."]}}